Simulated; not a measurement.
{"formula": "Tl3OsF8", "space_group": "P6_3mc", "property": "electric field gradients and quadrupole couplings", "method": {"name": "r²SCAN", "program": "dft", "known_error": "These runs use the DFT code's usual PAW data, as the ground state did."}, "notes": ["The gradients are for atoms at rest. Vzz is the tensor's principal value of largest size. A coupling is the size of eQVzz/h, for the isotope's tabulated quadrupole moment Q (Stone, IAEA, INDC(NDS)-0833, 2021). A site's number counts its element's sites in the structure's order.", "Spin–orbit coupling is left out, which can move the gradients at and beside Tl and Os. In our tests it moved some heavy elements' by next to nothing, and Bi's in Bi₂Se₃ by over half.", "We haven't compared a gradient at Tl and Os with measurement, so the known error doesn't cover it.", "The gradients are those of the magnetic state, whose order, uneven filling of the orbitals or slight distortion can give a site a gradient or an asymmetry that the structure's symmetry forbids. Where it makes a site's atoms differ, the largest is given. An NQR line leaves out the hyperfine field of that order, which would split it.", "The gradient at Os depends on how its open d shell is filled, which spin–orbit coupling, left out here, can change. In our tests on four salts of Fe with nearly degenerate d orbitals, the splittings were mostly 1.6 to 3 times too large.", "The remaining notes are on the crystal's structure and ground state.", "With spin–orbit coupling a gap in r²SCAN is usually too narrow, so it needn't be nearer the real one than the gap without.", "The magnetic orders were compared without spin–orbit coupling, which is strong on Os, and can change which is lowest.", "r²SCAN can choose the wrong magnetic order, or give one to a crystal that really has none."], "caution": "The crystal's structure or ground state is in some doubt; see the notes after the results.", "values": {"sites": {"Tl": {"Vzz_1e21_V_per_m2": -22.4, "asymmetry": 0.31}, "Os": {"Vzz_1e21_V_per_m2": 3.72, "asymmetry": 0.0, "Vzz_axis": "along c", "isotope": "189Os", "quadrupole_coupling_size_MHz": 77.5, "highest_NQR_line_MHz": 38.7}, "F1": {"Vzz_1e21_V_per_m2": -0.55, "asymmetry": 0.03}, "F2": {"Vzz_1e21_V_per_m2": -3.7, "asymmetry": 0.0}, "F3": {"Vzz_1e21_V_per_m2": 13.3, "asymmetry": 0.0}, "F4": {"Vzz_1e21_V_per_m2": 13.1, "asymmetry": 0.07}}}, "structure": {"cell": {"a": 8.192, "c": 7.37}, "sites": [["Tl", "6c", 0.1567, 0.8433, 0], ["Os", "2b", "1/3", "2/3", 0.4771], ["F", "2a", 0, 0, 0.2693], ["F", "2b", "1/3", "2/3", 0.9783], ["F", "6c", 0.2227, 0.7773, 0.6209], ["F", "6c", 0.4439, 0.5561, 0.3335]], "relaxed_in": "r²SCAN", "starting_structure": "a calculated one from the Alexandria database"}, "ground_state": {"method": "r²SCAN", "program": "dft", "energy_above_hull_meV_per_atom": 40, "magnetic_order": "antiferromagnetic"}, "notes_on_the_results": {"notes": ["Among the atoms of Os, Vzz lies along 2 different directions.", "By Löwdin's projections in the DFT code, Os's d orbitals hold 5.39 electrons, and dxy + dx²−y² − (dxz + dyz)/2 − dz² is −0.02, with z along the axis of Vzz. These counts move charge from anions to cations, so they compare only between sites with like neighbours, and to about 0.03 electron. A positive imbalance makes Vzz more positive, but uneven p orbitals, which aren't counted, often outweigh it.", "The remaining notes are on the crystal's structure and ground state.", "The ground state's band edges weren't searched for again with spin–orbit coupling, so its gap with that may be too wide.", "Without a U, the gap in r²SCAN of a compound with moments on an open d shell can be several times too narrow."]}, "run_times": {"this_property": ["r²SCAN single point with electric field gradients (48 atoms, 108 k-points, spin-polarised): 6.1 min on 16 vCPUs (Intel Xeon).", "r²SCAN single point (48 atoms, 108 k-points, spin-polarised): 7.2 min on 16 vCPUs (Intel Xeon).", "Together these used 3.6 vCPU-hours."]}}